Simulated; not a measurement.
{"formula": "LiTbP4O12", "space_group": "C2/c", "property": "electronic permittivity and Born charges", "method": {"name": "HSE06 perturbation theory, with the ions held, on the structure from r²SCAN", "program": "our DFT code", "known_error": "In our tests of HSE06 on 19 crystals without moments, the electronic permittivity was typically 2% from the measured one, and at worst 35% too low, but no tested crystal had 4f in the core."}, "notes": ["The indices and the reflectance, at normal incidence, hold well below the gap and above the vibrations, and the polarisability is by Clausius and Mossotti's relation. A single permittivity is a mean over directions, and the single index and the reflectance follow from the mean electronic permittivity. The principal indices are listed lowest first, and the birefringence is their spread.", "Tensors have x along a and y in the plane of a and b, and a Born tensor is that of the atom at its site's listed position, with a row for each direction of the field. An element's sites are numbered in the structure's order.", "The structure's stability wasn't tested in HSE06.", "The remaining notes are on the crystal's structure and ground state.", "Tb is calculated as trivalent, with its 4f electrons held in the core, so their moment and levels are left out. Its PAW file is pslibrary's, regenerated with an added f projector that was set by agreement with VASP.", "Tb's filled 4f level can really lie above the anions' bands, and narrow the gap greatly.", "The gap in r²SCAN is usually too narrow, unless a real 4f level lies inside it."], "structure": {"cell": {"a": 16.279, "b": 7.021, "c": 9.6, "beta": 126.14}, "sites": [["Li", "4e", 0, 0.2064, 0.25], ["Tb", "4e", 0, 0.7033, 0.25], ["P", "8f", 0.1374, 0.9471, 0.6602], ["P", "8f", 0.1463, 0.3493, 0.5969], ["O", "8f", 0.0648, 0.0032, 0.2025], ["O", "8f", 0.0704, 0.4147, 0.4161], ["O", "8f", 0.113, 0.2172, 0.0439], ["O", "8f", 0.1283, 0.3847, 0.7295], ["O", "8f", 0.1568, 0.1245, 0.5802], ["O", "8f", 0.2449, 0.079, 0.3428]], "relaxed_in": "r²SCAN", "starting_structure": "a measured one from the Crystallography Open Database"}, "values": {"electronic_permittivity": 2.55, "refractive_index": 1.6, "principal_refractive_indices": [1.587, 1.595, 1.605], "birefringence": 0.018, "reflectance_below_the_gap": 0.053, "electronic_polarisability_Å3_per_formula_unit": 18.0, "electronic_permittivity_tensor": [[2.55, 0, 0.03], [0, 2.54, 0], [0.03, 0, 2.54]], "born_charges_e": [{"site": "Li", "mean": 1.11, "tensor": [[1.02, 0, -0.07], [0, 1.09, 0], [-0.05, 0, 1.2]]}, {"site": "Tb", "mean": 4.05, "tensor": [[4.14, 0, -0.29], [0, 3.86, 0], [-0.46, 0, 4.17]]}, {"site": "P1", "mean": 3.62, "tensor": [[3.65, -0.19, 0.77], [0.02, 3.74, -0.4], [0.16, 0.34, 3.48]]}, {"site": "P2", "mean": 3.68, "tensor": [[3.68, 0.26, -0.07], [0.19, 3.85, -0.25], [0.68, -0.01, 3.5]]}, {"site": "O1", "mean": -1.58, "tensor": [[-2.16, -0.39, 0.21], [-0.28, -1.43, 0.04], [0.21, 0.12, -1.14]]}, {"site": "O2", "mean": -1.64, "tensor": [[-1.02, 0.04, -0.12], [0.05, -1.69, 0.61], [-0.19, 0.49, -2.2]]}, {"site": "O3", "mean": -1.61, "tensor": [[-1.07, -0.08, -0.13], [-0.15, -1.7, 0.63], [0.02, 0.69, -2.05]]}, {"site": "O4", "mean": -1.57, "tensor": [[-2.28, -0.11, 0.56], [-0.11, -1.14, -0.01], [0.4, -0.02, -1.3]]}, {"site": "O5", "mean": -1.72, "tensor": [[-1.09, -0.24, 0.07], [-0.33, -3.0, 0.37], [0.08, 0.22, -1.05]]}, {"site": "O6", "mean": -1.77, "tensor": [[-2.29, -0.43, -1.11], [-0.6, -1.11, -0.46], [-1.11, -0.25, -1.92]]}]}, "ground_state": {"method": "r²SCAN", "program": "our DFT code", "energy_above_hull_meV_per_atom": 0, "magnetic_order_without_4f_moments": "none"}, "run_times": {"this_property": ["Our DFT code, HSE06 single point (36 atoms, 8 k-points): 1.8 min on 16 vCPUs (Intel Xeon).", "Our DFT code, HSE06 DFPT permittivity and Born charges with their ground state (36 atoms, 8 k-points): 9.0 min on 16 vCPUs (Intel Xeon).", "Together these used 2.9 vCPU-hours."]}}